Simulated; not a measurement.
{"formula": "Ba2Cu2ThSe5", "space_group": "C2/m", "property": "band gap", "method": {"name": "HSE06, without phonons or spin–orbit coupling, but for the values that name the coupling", "program": "dft", "known_error": "In our tests on 80 compounds of Cu or Ag, HSE06 missed the measured gap by 0.35 eV on average, and was usually too narrow."}, "notes": ["The change that spin–orbit coupling makes to the gap is from HSE06 made self-consistent with it.", "Coordinates of k are in the reciprocal axes of the conventional cell."], "structure": {"cell": {"a": 14.08, "b": 4.255, "c": 9.734, "beta": 115.63}, "sites": [["Ba", "4i", 0.1753, 0, 0.6928], ["Cu", "4i", 0.4482, 0, 0.7084], ["Th", "2a", 0, 0, 0], ["Se", "2d", 0, 0.5, 0.5], ["Se", "4i", 0.149, 0, 0.3165], ["Se", "4i", 0.3807, 0, 0.0652]], "relaxed_in": "r²SCAN+rVV10", "starting_structure": "a calculated one from the Open Quantum Materials Database"}, "values": {"band_gap_eV": 1.37, "gap_type": "indirect", "valence_top_at": "Γ", "conduction_bottom_at": "zone-boundary point k = (1, 0, 0)", "least_direct_gap_eV": 1.48, "least_direct_gap_at": "zone-boundary point k = (1, 0, 0)", "band_gap_with_spin_orbit_eV": 1.29, "least_direct_gap_with_spin_orbit_eV": 1.47}, "ground_state": {"method": "r²SCAN+rVV10", "program": "dft", "energy_above_hull_meV_per_atom": 0, "band_gap_eV": 0.85, "band_gap_with_spin_orbit_eV": 0.82, "magnetic_order": "none"}, "run_times": {"this_property": ["HSE06 single point with band energies (10 atoms, 54 k-points, bands at 3 k-points): 30 s on 16 vCPUs (AMD EPYC).", "HSE06 single point (10 atoms, 24 k-points): 13 s on 16 vCPUs (AMD EPYC).", "HSE06+SOC single point (10 atoms, 24 k-points): 1.8 min on 16 vCPUs (AMD EPYC).", "Together these used 41 vCPU-minutes."]}}